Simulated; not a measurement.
{"material": "amorphous SiO₂/largely crystalline HfO₂ with an oxide layer of 50% Pm and 50% Sm, at 10.9×10¹⁴ cations/cm²", "family": "thinner and thicker dipole layers between amorphous silica and largely crystalline hafnia", "design": {"dopant": "Pm", "codopant": "Sm", "share": 50, "cations": 12}, "added_cations_1e14_per_cm2": {"Pm": 5.44, "Sm": 5.44}, "method": "Learned potentials made this structure. NEP89 quenched the two films, and PET-MAD relaxed them, and then, with every mass set to 25 u, melted the middle of the stack at 5000 K, held it at 3200 K for 4.5 ps, cooled it to 1400 K in 9 ps and then to 100 K, and relaxed it. r²SCAN in our DFT code at 500 eV (PAW, Γ point, dipole correction) then relaxed it for up to 12 steps, towards 0.12 eV/Å. Atoms tagged 0 stayed where the potentials put them, and those tagged 2 moved as one body. The undoped stacks' and crystalline oxides' values were calculated beforehand in our DFT code, with the same PAW files. A threshold shift is the vacuum step of a blank, which is the same stack with a layer of HfO₂, less this stack's. The learned potential is poor for open 4f shells, so it melted La in place of Pm, and only the DFT relaxation tells the two apart. There Pm is trivalent, with its 4f electrons held in the core, so their levels are left out of the gap. The learned potential is poor for open 4f shells, so it melted Y in place of Sm, and only the DFT relaxation tells the two apart. There Sm is trivalent, with its 4f electrons held in the core, so their levels are left out of the gap. The blank's layer has as many cations as this one. What HSE06 adds to the blank is taken from a blank with eight. No cell was tested for whether bonds still join the silica to the hafnia.", "check_against_measurements": "At this dose the method failed its check. With La, Al and Y, mean shifts from the blank were 0.37 V off, where predicting no shift gives 0.29, though the three came out in the measured order. From the stack with no layer, which wasn't the check's zero, they were 0.20 V off. The measured values were interpolated or scaled from other doses, and the other elements and quantities are unchecked at this one. No measured shift was compared for Pm. No measured shift was compared for Sm.", "limits": "There is no silicon channel, gate metal or fixed charge, and the layer was put at the interface by hand. The potentials have no explicit long-range electrostatics. PET-MAD's energies favour large dipoles more than r²SCAN's do, so it probably exaggerates differences between layers. The slab's free faces can set its gap. The melt's height is fixed by an assumed volume for each oxide, which the added thickness mostly repeats.", "note": "This is one small glass. Its step scatters from glass to glass by 0.6 to 1.2 V, depending on the layer, so only the mean of many is a prediction. A state's shares are as our DFT code divides it among the atoms, and another division would give other shares.", "caution": "Some of these results are doubtful; see the notes after them.", "zero_of_the_shifts": "The blank only adds HfO₂ to HfO₂, which should shift nothing, yet its vacuum step lies 0.41 ± 0.05 V from that of the stack with no layer, for an unknown cause. So the zero of these shifts is unsure by about that much, and those from the blank were mostly more negative than the measured ones.", "threshold_shift_of_all_cells_V": {"mean": -0.766, "standard_error": 0.071, "cells": 128, "mean_from_the_stack_with_no_layer": -0.356}, "r2SCAN": {"vacuum_step_hafnia_less_silica_eV": -1.559, "slab_gap_eV": 4.169, "highest_filled_state_shares": {"O": 0.94, "Si": 0.01, "Hf": 0.0, "Pm": 0.0, "Sm": 0.04}, "lowest_empty_state_shares": {"O": 0.4, "Si": 0.0, "Hf": 0.6, "Pm": 0.0, "Sm": 0.0}, "threshold_shift_V": -0.988, "largest_force_left_eV_per_angstrom": 0.104, "dopants": {"Pm": {"effective_coordination_number": 5.53, "oxygen_bond_angstrom": 2.39, "share_of_its_oxygens_on_Si": 0.4, "share_of_its_oxygens_on_Hf": 0.67}, "Sm": {"effective_coordination_number": 5.29, "oxygen_bond_angstrom": 2.331, "share_of_its_oxygens_on_Si": 0.58, "share_of_its_oxygens_on_Hf": 0.35}}, "Si_O_Si_bridges": 38, "oxygens_on_one_Si": 20, "O_O_bonds": 0}, "structure_from_the_learned_potentials": {"cell_angstrom": [10.5, 10.5, 31.0], "elements": "O O Si O O O O Si Si O O Si O O O Si O O Si Si Si O O Si O O O Si O O Si Si O O O O O Si Si O O O Si Si O O Si O O Si O O O O O O O O O Si O Si Si O O O O Si Si O O Si Hf O O O Hf Hf O O O Hf O Hf O Hf Hf O O Hf Hf O O O O Hf O O O O Hf Hf O Hf Hf O O O O O O O O O Hf Hf Hf Hf O O O O O Hf O O Hf O O O O Hf O O O Hf Hf O O O Hf O O O O Pm Sm O Sm O Sm O O Sm O O Pm Pm O O O O O Pm O O Sm Pm O O Sm Pm O O", "tags": "100010111010110001101101111100110011101101010001000101011110010100001000112212121111212222222122211212122112112211121222122111111112122211221221111111111111111111111111111111", "positions_angstrom": [[9.956, 2.455, 10.845], [0.514, 7.755, 8.118], [7.578, 5.099, 6.157], [5.448, 2.96, 7.511], [9.866, 10.308, 11.191], [6.96, 9.418, 5.939], [8.594, 9.115, 17.283], [8.465, 2.768, 11.367], [2.684, 0.486, 9.602], [1.35, 4.02, 5.572], [1.834, 9.226, 14.828], [0.034, 3.964, 6.557], [1.307, 1.272, 9.773], [4.084, 9.128, 13.102], [3.249, 5.728, 5.802], [6.077, 6.374, 8.41], [7.47, 6.648, 5.583], [9.765, 6.175, 9.736], [10.26, 0.992, 10.184], [3.808, 7.034, 6.567], [4.416, 3.971, 11.46], [7.555, 1.898, 10.295], [5.039, 7.69, 5.738], [5.975, 4.204, 15.602], [8.562, 4.478, 11.46], [5.507, 0.625, 11.005], [3.189, 5.056, 11.837], [6.18, 8.118, 10.728], [6.71, 7.757, 7.843], [0.316, 5.029, 7.748], [6.693, 0.515, 9.936], [4.962, 8.656, 17.556], [4.504, 6.445, 7.941], [2.979, 3.756, 7.644], [0.468, 0.05, 16.402], [2.931, 10.286, 11.07], [5.748, 4.592, 12.017], [4.164, 3.02, 8.468], [9.64, 5.723, 11.263], [6.941, 0.006, 14.07], [4.05, 3.232, 5.32], [1.904, 6.085, 9.666], [5.555, 2.891, 5.904], [0.316, 9.184, 15.412], [9.461, 0.794, 8.751], [3.743, 1.508, 8.876], [9.966, 0.881, 7.221], [4.597, 8.386, 10.532], [0.534, 10.145, 6.908], [2.902, 4.169, 6.052], [2.411, 9.718, 8.648], [6.375, 6.64, 9.993], [6.595, 4.036, 5.392], [7.985, 7.152, 14.598], [0.008, 2.388, 6.944], [3.129, 4.186, 19.858], [2.417, 7.589, 11.813], [9.035, 6.878, 12.196], [7.197, 9.396, 10.332], [0.559, 6.25, 8.759], [9.084, 4.483, 5.991], [3.49, 8.86, 11.627], [1.488, 8.949, 7.562], [4.451, 3.813, 9.845], [8.576, 0.774, 6.411], [6.12, 1.372, 5.729], [6.996, 5.216, 7.692], [7.029, 0.372, 6.665], [2.065, 6.071, 11.283], [2.605, 8.134, 6.676], [6.599, 0.377, 8.29], [6.583, 7.89, 6.219], [4.228, 0.198, 21.513], [7.945, 9.142, 21.97], [6.486, 5.57, 25.672], [1.567, 0.322, 23.866], [6.644, 9.29, 19.892], [2.678, 9.069, 24.148], [3.264, 1.219, 14.714], [9.344, 3.82, 23.668], [8.888, 5.679, 17.324], [4.35, 3.99, 21.411], [8.388, 0.036, 19.733], [9.73, 3.841, 17.805], [4.043, 2.072, 25.636], [1.485, 9.227, 20.422], [0.091, 0.318, 25.253], [4.097, 0.322, 23.672], [9.292, 2.071, 25.628], [2.681, 2.072, 24.157], [7.928, 5.569, 24.144], [9.29, 5.574, 25.624], [6.487, 9.065, 25.673], [8.4, 2.036, 21.986], [1.234, 2.07, 25.68], [5.342, 0.316, 25.257], [4.094, 3.819, 23.673], [5.708, 3.44, 20.077], [1.924, 5.638, 14.682], [6.813, 3.817, 23.865], [4.04, 7.312, 21.506], [5.341, 7.317, 25.251], [2.835, 5.571, 22.026], [5.342, 3.818, 25.258], [7.929, 2.069, 24.15], [10.488, 2.021, 18.39], [5.751, 0.617, 20.305], [1.564, 3.82, 23.867], [8.516, 3.951, 19.512], [5.331, 5.833, 21.187], [9.341, 7.318, 23.661], [6.814, 0.318, 23.863], [10.464, 8.912, 21.726], [8.03, 1.529, 17.132], [9.438, 0.32, 17.98], [0.089, 3.82, 25.256], [9.06, 7.431, 21.523], [2.678, 5.571, 24.15], [1.233, 5.572, 25.674], [9.345, 0.323, 23.665], [8.264, 5.562, 21.979], [4.092, 7.317, 23.666], [6.486, 2.066, 25.677], [9.334, 0.227, 21.553], [10.418, 6.694, 20.257], [3.007, 10.497, 19.952], [2.571, 0.297, 16.272], [5.35, 8.863, 21.406], [3.432, 2.102, 21.827], [6.048, 4.253, 17.235], [2.878, 9.091, 22.089], [0.089, 7.319, 25.248], [2.534, 7.377, 20.106], [1.56, 7.32, 23.856], [4.044, 9.067, 25.623], [7.928, 9.068, 24.142], [9.129, 3.817, 21.419], [5.951, 9.933, 17.892], [6.812, 7.319, 23.855], [1.235, 9.066, 25.673], [1.569, 5.473, 20.197], [9.293, 9.07, 25.618], [4.042, 5.572, 25.628], [0.606, 0.708, 20.898], [9.818, 3.509, 15.814], [3.315, 7.418, 14.846], [7.333, 8.906, 15.551], [0.219, 7.735, 16.173], [8.564, 9.174, 12.468], [6.564, 7.906, 12.274], [7.092, 5.867, 12.98], [7.397, 4.474, 14.824], [4.774, 5.115, 14.968], [8.001, 2.195, 14.949], [0.648, 5.469, 11.868], [5.251, 7.805, 18.932], [5.738, 1.921, 18.196], [6.613, 5.493, 19.148], [3.281, 1.618, 17.569], [0.862, 4.806, 18.401], [3.982, 2.712, 12.398], [8.148, 2.324, 12.851], [0.536, 3.942, 21.071], [9.821, 5.783, 15.056], [3.475, 9.138, 17.056], [9.589, 9.44, 14.41], [4.999, 0.756, 13.132], [3.046, 3.656, 14.363], [5.458, 7.864, 16.227], [5.732, 2.597, 15.269], [9.747, 7.481, 18.19], [1.954, 2.137, 19.578], [0.361, 9.35, 18.808], [7.931, 7.597, 19.79]]}, "structure_after_r2SCAN": {"cell_angstrom": [10.5, 10.5, 31.0], "elements": "O O Si O O O O Si Si O O Si O O O Si O O Si Si Si O O Si O O O Si O O Si Si O O O O O Si Si O O O Si Si O O Si O O Si O O O O O O O O O Si O Si Si O O O O Si Si O O Si Hf O O O Hf Hf O O O Hf O Hf O Hf Hf O O Hf Hf O O O O Hf O O O O Hf Hf O Hf Hf O O O O O O O O O Hf Hf Hf Hf O O O O O Hf O O Hf O O O O Hf O O O Hf Hf O O O Hf O O O O Pm Sm O Sm O Sm O O Sm O O Pm Pm O O O O O Pm O O Sm Pm O O Sm Pm O O", "tags": "100010111010110001101101111100110011101101010001000101011110010100001000112212121111212222222122211212122112112211121222122111111112122211221221111111111111111111111111111111", "positions_angstrom": [[9.956, 2.46, 10.798], [0.514, 7.755, 8.118], [7.578, 5.099, 6.157], [5.448, 2.96, 7.511], [9.934, 10.299, 11.157], [6.96, 9.418, 5.939], [8.51, 9.4, 17.212], [8.454, 2.775, 11.291], [2.675, 0.501, 9.586], [1.35, 4.02, 5.572], [1.677, 9.562, 14.7], [0.034, 3.964, 6.557], [1.311, 1.306, 9.721], [3.943, 9.099, 13.104], [3.249, 5.728, 5.802], [6.077, 6.374, 8.41], [7.47, 6.648, 5.583], [9.812, 6.226, 9.792], [10.28, 0.997, 10.16], [3.808, 7.034, 6.567], [4.393, 3.976, 11.415], [7.543, 1.912, 10.231], [5.039, 7.69, 5.738], [5.763, 4.201, 15.559], [8.576, 4.472, 11.346], [5.446, 0.707, 10.956], [3.398, 5.302, 11.771], [6.112, 8.155, 10.696], [6.71, 7.757, 7.843], [0.316, 5.029, 7.748], [6.65, 0.551, 9.921], [4.736, 8.817, 17.36], [4.504, 6.445, 7.941], [2.979, 3.756, 7.644], [0.328, 0.333, 16.336], [2.904, 10.334, 11.076], [5.839, 4.215, 11.978], [4.164, 3.02, 8.468], [9.736, 5.639, 11.284], [6.748, 0.16, 14.015], [4.05, 3.232, 5.32], [1.954, 6.083, 9.584], [5.555, 2.891, 5.904], [0.177, 9.494, 15.324], [9.461, 0.794, 8.751], [3.743, 1.508, 8.876], [9.966, 0.881, 7.221], [4.525, 8.399, 10.53], [0.534, 10.145, 6.908], [2.902, 4.169, 6.052], [2.411, 9.718, 8.648], [6.327, 6.648, 10.002], [6.595, 4.036, 5.392], [7.949, 7.335, 14.459], [0.008, 2.388, 6.944], [2.965, 4.351, 19.674], [2.261, 7.66, 11.703], [9.191, 6.718, 12.342], [7.122, 9.43, 10.312], [0.559, 6.25, 8.759], [9.084, 4.483, 5.991], [3.395, 8.874, 11.605], [1.488, 8.949, 7.562], [4.426, 3.867, 9.803], [8.576, 0.774, 6.411], [6.12, 1.372, 5.729], [6.996, 5.216, 7.692], [7.029, 0.372, 6.665], [2.119, 6.105, 11.195], [2.605, 8.134, 6.676], [6.599, 0.377, 8.29], [6.583, 7.89, 6.219], [4.146, 0.389, 21.331], [7.815, 9.339, 21.858], [6.394, 5.772, 25.518], [1.475, 0.524, 23.712], [6.503, 9.462, 19.629], [2.586, 9.271, 23.994], [3.0, 1.615, 14.721], [9.252, 4.022, 23.514], [8.648, 5.849, 17.151], [4.222, 4.192, 21.207], [8.257, 0.179, 19.63], [9.607, 4.058, 17.658], [3.952, 2.274, 25.482], [1.357, 9.431, 20.314], [-0.001, 0.521, 25.099], [4.005, 0.525, 23.518], [9.2, 2.274, 25.474], [2.589, 2.274, 24.003], [7.836, 5.771, 23.99], [9.199, 5.777, 25.47], [6.395, 9.267, 25.519], [8.292, 2.254, 21.83], [1.143, 2.272, 25.526], [5.25, 0.518, 25.103], [4.002, 4.021, 23.519], [5.579, 3.623, 19.903], [1.661, 5.903, 14.528], [6.721, 4.02, 23.711], [3.917, 7.502, 21.34], [5.249, 7.519, 25.097], [2.722, 5.771, 21.861], [5.25, 4.02, 25.104], [7.838, 2.271, 23.996], [10.503, 2.299, 18.248], [5.622, 0.79, 20.055], [1.472, 4.022, 23.713], [8.386, 4.225, 19.387], [5.194, 6.029, 20.952], [9.249, 7.521, 23.507], [6.722, 0.52, 23.709], [10.316, 9.121, 21.584], [7.981, 1.875, 17.249], [9.381, 0.565, 17.968], [-0.003, 4.022, 25.102], [8.891, 7.626, 21.396], [2.586, 5.774, 23.996], [1.141, 5.774, 25.52], [9.253, 0.526, 23.512], [8.136, 5.75, 21.851], [4.0, 7.519, 23.512], [6.394, 2.268, 25.523], [9.191, 0.417, 21.424], [10.303, 6.87, 20.239], [2.87, 10.714, 19.843], [2.404, 0.617, 16.261], [5.231, 9.043, 21.154], [3.326, 2.299, 21.652], [5.797, 4.443, 17.176], [2.79, 9.288, 21.941], [-0.003, 7.521, 25.094], [2.41, 7.58, 19.948], [1.468, 7.522, 23.702], [3.952, 9.27, 25.469], [7.836, 9.271, 23.988], [9.032, 4.028, 21.262], [5.78, 10.081, 17.615], [6.72, 7.521, 23.701], [1.144, 9.269, 25.519], [1.448, 5.673, 20.012], [9.201, 9.272, 25.464], [3.95, 5.774, 25.474], [0.442, 0.91, 20.719], [9.79, 3.767, 15.681], [2.982, 7.715, 14.835], [7.139, 9.048, 15.495], [0.123, 7.988, 15.98], [8.556, 9.147, 12.448], [6.523, 7.923, 12.225], [7.008, 5.814, 12.891], [7.183, 4.524, 14.79], [4.523, 4.96, 14.82], [7.956, 2.23, 14.912], [0.783, 5.307, 11.756], [5.127, 7.955, 18.696], [5.62, 2.139, 18.027], [6.508, 5.626, 19.004], [3.2, 1.814, 17.603], [0.641, 5.265, 18.189], [3.646, 2.826, 12.274], [8.174, 2.343, 12.773], [0.433, 4.095, 20.843], [9.749, 6.016, 14.977], [3.246, 9.362, 16.948], [9.409, 9.821, 14.403], [4.788, 0.887, 13.099], [2.688, 3.902, 14.11], [5.106, 8.0, 15.999], [5.692, 2.553, 15.442], [9.668, 7.604, 18.085], [1.864, 2.307, 19.535], [0.299, 9.556, 18.676], [7.774, 7.748, 19.646]]}, "notes_on_the_results": {"known_limit": "Where our DFT code holds a lanthanide's 4f shell in the core, it uses pslibrary's PAW files with an added f projector. That projector was set by agreement with VASP, so a repeat in VASP isn't wholly independent. "}, "run_times": ["melt and quench of 2 cells with the learned potential PET-MAD, 64 runs (174 atoms): 3,325 to 5,804 s each on 4 vCPUs (AMD EPYC, Intel Xeon).", "r²SCAN relaxation in our DFT code, 128 runs (174 atoms): 193 to 1,130 s each on 16 vCPUs (AMD EPYC, Intel Xeon).", "HSE06 single point in our DFT code, 4 runs (174 atoms): 570 to 1,102 s each on 16 vCPUs (AMD EPYC, Intel Xeon)."]}